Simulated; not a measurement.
{"formula": "Rb2PdC2", "space_group": "P-3m1", "property": "infrared spectrum", "method": {"name": "r²SCAN, from the harmonic vibrations at Γ and the Born charges", "program": "dft", "known_error": "In our tests of r²SCAN on 200 measured infrared and Raman lines of 41 crystals, half of the frequencies were within 1.6% and nine in ten within 7%, soft ones worst, but no intensity was compared with a measurement."}, "notes": ["By symmetry, the optical modes are 2A1g + 2Eg, seen in Raman spectra alone; and 2A2u + 2Eu, seen in infrared spectra alone.", "Only a few kinds of bond are examined in naming a mode's motion, so it may also stretch others.", "The lines are at their harmonic, transverse frequencies. Stability away from Γ wasn't calculated. Intensities are areas, averaged over directions and for a mole of the formula as it's written. A relative one has the largest as 100, and is null where symmetry forbids the line. Brackets give the direction of the field that is absorbed. Only the main shares of the kinetic energy are given.", "The remaining notes are on the crystal's structure and ground state.", "In an intermetallic compound, boride, carbide or silicide of a transition metal, the gap in r²SCAN can be too wide as well as too narrow."], "caution": "Some of these results are doubtful; see the notes after them.", "structure": {"cell": {"a": 5.386, "c": 5.267}, "sites": [["Rb", "2d", "1/3", "2/3", 0.2834], ["Pd", "1a", 0, 0, 0], ["C", "2c", 0, 0, 0.3801]], "relaxed_in": "r²SCAN", "starting_structure": "a measured one from the Crystallography Open Database"}, "values": {"infrared_active_lines": 4, "strongest_line_cm-1": 307, "its_intensity_km_per_mol": 137, "total_intensity_km_per_mol": 348, "highest_polar_longitudinal_frequency_cm-1": 510, "lines": [{"frequency_cm-1": 39, "symmetry": "A2u (∥ c)", "relative_intensity": 37, "raman_active": false, "kinetic_energy": "Pd 46%, Rb 43%"}, {"frequency_cm-1": 62, "symmetry": "A1g", "relative_intensity": null, "raman_active": true, "kinetic_energy": "Rb 100%"}, {"frequency_cm-1": 85, "symmetry": "Eg", "relative_intensity": null, "raman_active": true, "kinetic_energy": "Rb 99%"}, {"frequency_cm-1": 100, "symmetry": "Eu (⊥ c)", "relative_intensity": 83, "raman_active": false, "kinetic_energy": "Pd 54%, Rb 42%"}, {"frequency_cm-1": 307, "symmetry": "Eu (⊥ c)", "relative_intensity": 100, "raman_active": false, "kinetic_energy": "C 89%", "motion": "shifts C₂ groups"}, {"frequency_cm-1": 364, "symmetry": "Eg", "relative_intensity": null, "raman_active": true, "kinetic_energy": "C 99%", "motion": "turns C₂ groups"}, {"frequency_cm-1": 508, "symmetry": "A2u (∥ c)", "relative_intensity": 34, "raman_active": false, "kinetic_energy": "C 81%, Pd 19%", "motion": "shifts C₂ groups"}, {"frequency_cm-1": 1862, "symmetry": "A1g", "relative_intensity": null, "raman_active": true, "kinetic_energy": "C 100%", "motion": "stretches C–C"}]}, "measured": ["The measured highest zone-centre phonon that isn't an LO mode is 1842 cm⁻¹, the C–C stretch (quoted by Billetter, thesis, 2010).", "A measured frequency includes anharmonicity, which a harmonic one leaves out, and a mode that the measurement doesn't see can lie higher."], "ground_state": {"method": "r²SCAN", "program": "dft", "energy_above_hull_meV_per_atom": 0, "magnetic_order": "none"}, "notes_on_the_results": {"notes": ["The second strongest line, at 100 cm⁻¹, is 83% as strong as the strongest, so a small error could make them change places.", "The Born charges, as means over directions and each element's atoms, are 1.13 for Rb, −1.49 for Pd and −0.38 for C. A line's dipole needn't follow from the mean Born charges, since their principal values run from −2.57 to −0.96 for Pd and from −0.72 to 0.30 for C."]}, "run_times": {"this_property": ["r²SCAN DFPT Γ-point phonons, permittivity and Born charges with their ground state (5 atoms, 5×5×5 k-mesh, 8×8×8 k-mesh for the density and further k-points of its own for the field's response): 56 s on 16 vCPUs (Intel Xeon).", "r²SCAN DFPT Γ-point phonons with their ground state (5 atoms, 486 k-points): 14 s on 16 vCPUs (AMD EPYC).", "Together these used 19 vCPU-minutes."]}}